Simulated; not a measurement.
{"formula": "Mg2RuSi", "space_group": "P6_3/mmc", "property": "relaxed structure and formation energy", "method": {"name": "r²SCAN", "program": "dft", "known_error": "On alloys and other crystals with few anions or none in our tests, it missed measured formation enthalpies by 0.05 eV per atom and volumes by 1.5% on average. Its competing phases and elements may have used any of our builds. Put on one zero, their energies agreed within 0.13 meV per atom in nine of ten, but about one magnetic run in fifty ended in another state."}, "notes": ["A learned potential took the relaxation's first steps, and DFT finished it. No distortion of lower symmetry was looked for, except any that an order of spins or orbitals brings, so the crystal may be unstable against one.", "The hull is built from a list of measured and predicted phases of these elements, in the same method. Most of those were relaxed by a learned potential and then loosely by DFT, which in a few left the potential's cell as it was.", "In our tests the cohesive energies of 22 transition metals missed by 0.4 eV per atom on average, and a compound carries its elements' errors in proportion.", "The states at the Fermi level are averaged over about 0.1 eV.", "The formation energy is relative to hcp Mg, hcp Ru and diamond Si.", "Our list of phases has no other structure of this formula, so none was compared."], "values": {"formation_energy_eV_per_atom": -0.344, "energy_above_hull_meV_per_atom": 45, "cohesive_energy_eV_per_atom": 3.94, "band_gap_eV": 0.0, "states_at_fermi_level_per_eV_per_atom": 0.6, "unenhanced_sommerfeld_coefficient_mJ_per_K2_per_mol_of_atoms": 1.42, "density_g_per_cm3": 4.38, "volume_Å3_per_atom": 16.84, "magnetic_order": "none", "dimensions_of_bonding": 3, "is_polar": false, "nearest_neighbours_Å": {"Ru–Si": 2.39, "Mg–Ru": 2.83}, "neighbours": {"Mg": "4 Ru (3 at 2.83 and 1 at 3.03 Å), 3 Si at 2.83 Å and 4 Mg (3 at 2.84 and 1 at 3.02 Å)", "Ru": "3 Si at 2.39 Å and 8 Mg (6 at 2.83 and 2 at 3.03 Å)", "Si": "3 Ru at 2.39 Å and 6 Mg at 2.83 Å"}, "lowest_mixture_of_other_formulas": [{"formula": "MgRuSi", "space_group": "Pnma", "share_of_atoms": 0.75, "formation_energy_eV_per_atom": -0.518, "structure_is_from": "OQMD"}, {"formula": "Mg", "share_of_atoms": 0.25}], "energy_above_that_mixture_meV_per_atom": 45}, "structure": {"cell": {"a": 4.138, "c": 9.085}, "sites": [["Mg", "4f", "1/3", "2/3", 0.584], ["Ru", "2c", "1/3", "2/3", 0.25], ["Si", "2b", 0, 0, 0.25]], "relaxed_in": "r²SCAN", "before_relaxation": {"source": "a calculated one from the Alexandria database", "space_group": "P6_3/mmc", "cell": {"a": 4.17, "c": 9.09}, "sites": [["Mg", "4f", "1/3", "2/3", 0.5824], ["Ru", "2c", "1/3", "2/3", 0.25], ["Si", "2b", 0, 0, 0.25]]}}, "notes_on_the_results": {"notes": ["No lower state came from starting with parallel or opposed spins."]}, "run_times": {"relaxation_and_ground_state": ["The learned potential PET-MAD, first guess at the structure, which DFT may not use (8 atoms): 13 s on 4 vCPUs (Intel Xeon).", "r²SCAN single point, 7 runs (8 atoms): from 7 s (324 k-points, light settings) to 12 s (324 k-points, spin-polarised, light settings) on 4 vCPUs (AMD EPYC), summing to 64 s.", "r²SCAN single point, 3 runs (16 atoms, spin-polarised, light settings): from 6 s (162 k-points) to 11 s (200 k-points) on 16 vCPUs (AMD EPYC), summing to 27 s.", "r²SCAN relaxation (8 atoms, 324 k-points, 6 steps): 12 s on 4 vCPUs (AMD EPYC).", "r²SCAN single point with band energies (8 atoms, 500 k-points, bands at 158 k-points): 13 s on 4 vCPUs (AMD EPYC).", "Together these used 14 vCPU-minutes."]}}